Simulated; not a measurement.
{"film": "amorphous In–Zn oxide (In:Zn = 1:3)", "defect": "one H in an oxygen vacancy", "method": "Plane-wave PAW DFT in VASP 6.6.1, with the potentials In_d, Ga_d_GW, Zn, O and H, at 450 eV, in a periodic amorphous cell of about 72 metal atoms, made self-consistent at the one k-point (¼, ¼, ¼). Each run begins with a rough one in PBEsol, which in a charged cell gives a BRMIX warning, as it starts from neutral atoms. Every run is a single point at a structure that r²SCAN relaxed in our DFT code, in a cell that a learned potential had quenched. A defect's structure is a minimum from a search about one site. It needn't be the lowest there, nor its charge the stable one. The cell has one defect for about 100 O, and a uniform background cancels any charge. Its O are matched to the perfect film's by the least movement, which also names any vacant site, and a distance from the defect is from the nearest of that site and its H. r²SCAN and LAK are meta-GGAs, and HSE06 is a screened hybrid. A shift is a core electron's binding energy, as XPS sees it, less its element's mean in the perfect cell. An initial-state shift has no hole, and is that of the depth of r²SCAN's 1s level, for the metals too. A shift with the hole comes from the cost in total energy of taking an electron from one atom's O 1s, In 3d, Ga 2p or Zn 2p shell and out of the cell, while the valence electrons relax, without spin, and the atoms and the other core electrons are held. That cost less the 1s level's depth is set against its mean over eight O, or two atoms of that metal, drawn at random from the perfect cell, and the difference is added to the initial-state shift. A defect's cell is aligned with the perfect one on the levels of the half of the atoms that lie furthest from the defect. The atoms described are any hydroxyl's O, the nearest metal to any H on metal and, where electrons are trapped, the nearby metal or pair of metals whose spheres gain most s electrons in r²SCAN. Beside an H, those must also match the metals that hold the electrons in our DFT code. If that leaves no O or no metal, the most changed one is added, which is that within 4 Å whose 1s level the defect moves most, up or down. In, Ga and Zn count as bonded to O within 2.65, 2.35 and 2.5 Å, and to H within 2.45, 2.2 and 2.25, and H to O within 1.3.", "film's_making": "The film is modelled by 7 cubic, periodic and stoichiometric cells of 153 atoms, with no surface and no hydrogen of their own. A learned potential cooled each from a melt, at 30 K/ps from 1,900 to 700 K, at no pressure. Most compositions were cooled more slowly, but those like this one then tend to crystallise. 3 more of this film's cells were dropped for beginning to crystallise. r²SCAN relaxed the cells to zero pressure, though a cube keeps a shear stress of about 1 GPa, and aged them: it put a vacancy (neutral, and +2) or a proton at each O, or a hydride beside each metal atom, relaxed, undid that and relaxed again, and kept any form that was over 0.04 eV lower with no O–O or metal–metal bond. A wider search can still find lower ones. A sputtered or ALD film isn't made so, and its structure may differ.", "known_errors": "An initial-state shift can have the wrong sign beside a defect: in our first 450 or so defects, r²SCAN's hole added 0.4 to 1.0 eV at a hydroxyl, and took 0.3 to 1.0 eV from a metal with trapped electrons, 0.2 ± 0.1 from a hydride's metal and 0.1 ± 0.2 from an O beside a vacancy. Beside a charged defect that was alone, with no free carriers, the shifts would be roughly 0.2 eV higher for each positive charge and lower for each negative one, which can be 100% of them, and that isn't added. The few drawn atoms leave the zero of the shifts with a hole unsure by about 0.04 eV, or 8% of a shift of 0.5 eV. In five defects' cells, a cutoff of 600 eV or four k-points moved r²SCAN's shifts by at most 0.01 eV, or 2% of their mean size. Between gases, such shifts were within about 5% of those of PySCF with all electrons, though each metal had only two or three gases. No larger cell was tried, and no second code has repeated a film.", "lab_check": "Against hydroxyls' measured O 1s shifts in eight crystalline hydroxides and oxyhydroxides, r²SCAN's were 14% (0.16 eV) off on average, mostly too small, which passes our bar of 25%. LAK's and HSE06's were 12% off. In amorphous InGaZnO₄, ZnGa₂O₄ and ZnAl₂O₄, seven separations of O 1s from a metal's line, less the same in that metal's own oxide, were 92% (0.23 eV) off in r²SCAN, which misses that bar, though the sources themselves scatter by 0.1 to 0.3 eV. The shifts of metal–metal bonds in GaSe and InSe had the right sign and were 33% too small, but are too few for a test. No shift at a vacancy or a hydride was checked.", "series": "XPS shifts: single H atoms in oxygen vacancies in amorphous In–Zn oxide (In:Zn = 1:3)", "cell": {"name": "cell 2, site 113", "atoms_with_no_defect": "In18 Zn54 O81", "side_Å": 12.27, "film's_density_g/cm³": 6.03}, "charge": "+1", "hydrogen_is": "H on metal", "metals_about_the_vacant_site_in_the_perfect_film": "In2Zn2", "atoms_within_4_Å_of_the_defect_or_described_below,_by_their_numbers_in_this_cell,_xyz_in_Å": "the vacant site: -0.12 0.35 -0.38; H 152: 0.00 0.00 0.00; Zn 47: 0.50 -1.16 -1.12; In 11: -0.99 0.17 1.58; In 12: 1.19 2.37 -0.07; O 100: 0.10 -0.21 -2.78; O 151: -0.49 2.30 1.26; Zn 29: -1.74 0.25 -2.41; O 105: -2.62 1.16 -0.86; O 73: 2.48 0.90 0.93; O 124: -2.31 -1.39 1.01; O 118: 2.45 -0.80 -1.37; Zn 27: 2.70 -1.12 0.70; Zn 51: -1.76 2.88 -0.28; O 123: -0.15 -2.93 -0.70; O 85: 0.52 0.29 3.03; O 72: -0.22 3.35 -1.41; O 81: 1.58 -2.49 1.37; O 122: 2.45 2.12 -1.78; O 96: -2.42 -1.53 -2.14; Zn 70: -1.38 -3.04 0.91; Zn 49: -3.61 -0.68 -0.35; In 2: 2.00 0.70 -3.36; Zn 35: 3.55 0.83 -0.75; O 77: -2.63 0.61 2.80", "atoms": [{"line": "O 1s of atom 151", "is": "the most changed O within 4 Å", "neighbours_(and_how_many_O_each_metal_has)": "Zn at 2.08 Å (4 O), Zn at 2.14 Å (4 O), In at 2.14 Å (5 O), Zn at 2.18 Å (5 O), In at 2.21 Å (4 O)", "from_the_defect_Å": 2.56, "in_the_perfect_film": "Zn at 2.06 Å (5 O), Zn at 2.08 Å (4 O), Zn at 2.08 Å (4 O), In at 2.20 Å (6 O), In at 2.23 Å (5 O)", "moved_from_there_Å": 0.15, "initial-state_shift_in_r²SCAN_eV": 0.65, "of_which_the_change_from_the_perfect_film_eV": 0.36, "shift_with_the_hole_eV": {"r²SCAN": 0.54, "LAK": 0.56, "HSE06": 0.59}}, {"line": "Zn 2p of atom 47", "is": "the nearest metal to an H on metal", "neighbours": "O at 1.93, 1.95 and 2.00 Å; H at 1.69 Å; nearest metal Zn at 2.85 Å", "from_the_defect_Å": 1.69, "in_the_perfect_film": "O at 1.93, 1.94, 1.99 and 2.05 Å; nearest metal Zn at 2.70 Å", "moved_from_there_Å": 0.16, "initial-state_shift_in_r²SCAN_eV": 0.54, "of_which_the_change_from_the_perfect_film_eV": 0.45, "shift_with_the_hole_eV": {"r²SCAN": 0.29, "LAK": 0.28, "HSE06": 0.27}}], "other_atoms_within_4_Å": {"columns": "the atom (and its neighbours), its distance from the defect in Å, its initial-state shift in r²SCAN, and the change in that from the perfect film, in eV", "rows": ["In 11 (4 O and 1 H, was 5 O) 1.87 0.33 0.37", "In 12 (5 O, was 6 O) 2.43 0.39 0.46", "O 100 (InZn3, was InZn4) 2.48 -0.06 0.10", "Zn 29 (4 O, was 5 O) 2.60 -0.06 0.23", "O 105 (Zn4) 2.67 0.55 0.16", "O 73 (InZn3, was InZn4) 2.80 -0.01 0.12", "O 124 (In2Zn2) 2.88 0.14 0.05", "O 118 (InZn4) 2.92 0.02 -0.07", "Zn 27 (4 O) 3.00 0.23 -0.02", "Zn 51 (4 O) 3.01 0.70 0.01", "O 123 (In2Zn2) 3.01 0.10 -0.04", "O 85 (InZn3) 3.08 0.17 0.19", "O 72 (In2Zn2) 3.18 0.57 0.19", "O 81 (InZn2) 3.25 -0.16 -0.02", "O 122 (In3Zn) 3.42 0.44 0.26", "O 96 (In2Zn2, was In2Zn) 3.46 -0.50 0.24", "Zn 70 (4 O) 3.46 0.02 -0.03", "Zn 49 (5 O, was 4 O) 3.64 -0.05 -0.07", "In 2 (6 O) 3.68 0.32 -0.03", "Zn 35 (4 O) 3.72 0.22 -0.03", "O 77 (In3Zn) 3.89 -0.33 0.04"]}, "initial-state_shifts_in_r²SCAN_of_the_cell's_80_O": {"mean_change_from_the_perfect_film_of_the_13_within_4_Å_eV": 0.12, "greatest_eV": {"here": 0.68, "at_the_same_sites_in_the_perfect_film": 0.61}, "number_over_+0.8_eV": {"here": 0, "at_the_same_sites_in_the_perfect_film": 0}}, "rough_addition_to_the_shifts_beside_the_defect_if_it_were_alone,_with_no_background_or_free_carriers,_as_a_point_charge_in_the_film's_calculated_static_permittivity_eV": 0.2, "mean_seconds_for_one_hole_on_16_vCPUs,_with_the_last_two_starting_from_r²SCAN's_orbitals": {"the start in PBEsol": 183, "r²SCAN": 306, "LAK": 463, "HSE06": 1943}, "run_times": ["r²SCAN ground state, with core levels and field gradients, in VASP, 2 runs (153 atoms): 330 to 461 s each on 16 vCPUs (Intel Xeon).", "single points with a core hole in r²SCAN, then LAK, then HSE06, in VASP, 2 runs (153 atoms): 2,615 to 3,178 s each on 16 vCPUs (Intel Xeon).", "LAK ground state, with core levels and field gradients, in VASP (153 atoms): 764 s on 16 vCPUs (AMD EPYC).", "HSE06 ground state, with core levels and field gradients, in VASP (153 atoms): 1,516 s on 16 vCPUs (Intel Xeon)."]}